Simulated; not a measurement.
{"formula": "TiV2Cu", "space_group": "P4mm", "property": "orbital make-up of the electronic states", "method": {"name": "r²SCAN, with Löwdin's projections of the states", "program": "our DFT code", "known_error": "In our tests on 61 crystals, our DFT code and VASP agreed within 0.05 eV on a centre and 1 point on a share nine times in ten, but another choice of orbitals often changes a share by 10 to 60% of itself, and typically moves a centre by 0.1 eV, or by 0.3 for an early metal's d and 0.7 for a metal's p."}, "notes": ["Our DFT code projects the states on free atoms' orbitals, made orthogonal by Löwdin's method, and our own script averages over energy, so counts and shares are approximate.", "A shell's centre is the mean energy of the middle 80% of its filled states, over all its element's atoms, and its marks are the means around their 10% and 90% points. Its count includes its share of the bonds, so a formally empty shell has one too.", "Energies are from the Fermi level, and states are counted down to −12 eV, or −17 for Ti 3d and V 3d. A shell may have gaps between its marks, so its centre is a mean and needn't be a level. Weight in a distant band can pull a mark far out, and the centre too.", "Densities of states are of both spins, and are converged to about 5%, except beside narrow peaks and in dips. Those at the Fermi level are averaged over about 0.1 eV, so beside a steep edge they take in its tail.", "The rest of the states lies in shells that aren't named, such as most elements' outer s, or in no orbital, as between the atoms. Most metals' empty p shells aren't projected on, so their neighbours' counts and shares take in part of that weight.", "The remaining notes are on the crystal's structure and ground state.", "r²SCAN can give a metal moments that are too large, or that the real one lacks, and can choose the wrong order.", "r²SCAN's large moments on V made several metals' volumes over 5% too large in our tests."], "values": {"filled_shells": {"Ti 3d": {"electrons_per_atom": 3.0, "centre_eV": -1.4, "lower_mark_eV": -3.6, "upper_mark_eV": -0.2}, "V 3d": {"electrons_per_atom": 4.0, "centre_eV": -1.39, "lower_mark_eV": -3.3, "upper_mark_eV": -0.3}, "Cu 3d": {"electrons_per_atom": 9.6, "centre_eV": -3.36, "lower_mark_eV": -4.0, "upper_mark_eV": -2.2}}, "states_at_the_fermi_level_per_eV_per_atom": 0.96, "mean_states_per_eV_per_atom_in_ranges_from_the_fermi_level": {"−1.5 to 0 eV": 1.31, "−0.3 to 0 eV": 1.32, "0 to 0.3 eV": 0.53, "0 to 1.5 eV": 0.78}, "shares_at_the_fermi_level_percent": {"V 3d": 54, "Ti 3d": 25, "Cu 3d": 5, "the rest": 16}, "states_at_the_fermi_level_per_eV_per_atom_of_its_element": {"Ti 3d": 0.98, "V 3d": 1.03, "Cu 3d": 0.19}}, "structure": {"cell": {"a": 3.092, "c": 5.901}, "sites": [["Ti", "1a", 0, 0, 0], ["V", "1a", 0, 0, 0.4931], ["V", "1b", 0.5, 0.5, 0.2651], ["Cu", "1b", 0.5, 0.5, 0.7475]], "relaxed_in": "r²SCAN", "starting_structure": "a calculated one from the Alexandria database"}, "ground_state": {"method": "r²SCAN", "program": "our DFT code", "energy_above_hull_meV_per_atom": 66, "magnetic_order": "antiferromagnetic"}, "notes_on_the_results": {"notes": ["Within 1.5 eV of the Fermi level the density of states, per eV and atom and averaged over about 0.1 eV, is highest (1.50) at −1.45 eV. It stays above half of that from −2.18 to +0.08 eV, which reaches beyond those 1.5 eV. Within 1.5 eV of the Fermi level it is lowest (0.37) at +0.30 eV."]}, "run_times": {"this_property": ["Our DFT code, r²SCAN single point with density of states (8 atoms, 9×9×9 k-mesh, 16×16×16 k-mesh for the density of states, spin-polarised): 37 s on 16 vCPUs (AMD EPYC)."]}}